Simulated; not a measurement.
{"formula": "MgNbOsGa", "space_group": "F-43m", "property": "Bader charges", "method": {"name": "r²SCAN, with Bader's analysis of the density", "program": "our DFT code", "known_error": "In our tests on over 100 crystals, our DFT code's and VASP's mean charges of an element differed by 0.01 e in the median, and by about 0.3 e at most, in perchlorates, where our DFT code's match a calculation with all the electrons."}, "notes": ["A Bader charge is not an oxidation state: in a salt it's usually smaller, and in an alloy it also counts how the atoms share the space.", "Our own script averages the atoms' charges, and gives any maximum of the density on a bond between two like atoms of a non-metal or metalloid to those atoms.", "The values leave out spin–orbit coupling.", "The remaining notes are on the crystal's structure and ground state.", "In an intermetallic compound, boride, carbide or silicide of a transition metal, the gap in r²SCAN can be too wide as well as too narrow."], "values": {"mean_charges_e": {"Mg": 1.59, "Nb": 0.76, "Os": -2.1, "Ga": -0.25}, "mean_basin_volumes_Å3": {"Mg": 5.1, "Nb": 15.6, "Os": 25.1, "Ga": 15.8}}, "structure": {"cell": {"a": 6.272}, "sites": [["Mg", "4a", 0, 0, 0], ["Nb", "4c", 0.25, 0.25, 0.25], ["Os", "4b", 0.5, 0.5, 0.5], ["Ga", "4d", 0.75, 0.75, 0.75]], "relaxed_in": "r²SCAN", "starting_structure": "a calculated one from the Open Quantum Materials Database"}, "ground_state": {"method": "r²SCAN", "program": "our DFT code", "energy_above_hull_meV_per_atom": 10, "magnetic_order": "none"}, "run_times": {"this_property": ["Our DFT code, r²SCAN single point with Bader charges (4 atoms, 9×9×9 k-mesh): 7 s on 4 vCPUs (AMD EPYC)."]}}